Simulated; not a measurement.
{"reaction": "BaI2 → BaI + I", "what": "Loss of I from barium diiodide as a radical, in the gas", "about": "Each species is calculated as one uncharged molecule in vacuum, in its lowest form found, whatever its form in a real solid, liquid or vapour. Molecules are chosen to fill series, and some have never been made.", "series": ["Loss of I from MI2 as a radical, in the gas", "Loss of X from BaX2 as a radical, in the gas"], "method": {"program": "The DFT code, in Gaussian basis sets, with all electrons and scalar relativity (X2C).", "structures": "Shapes, conformers and spins were searched with the learned potential OrbMol-v2. The lowest few of each spin were then relaxed in PBE0-D3(BJ), which also gave the harmonic vibrations. That used x2c-TZVPPall on C and H, and the energies' basis on other atoms.", "energies": "Single points on those structures, each with a search for lower electronic states, in x2c-TZVPPall (quadruple zeta from K on) with added diffuse functions, and with no counterpoise correction. Open shells are unrestricted, and so is a singlet where that lowers it. Each species has the spin that is lowest in ωB97M-V, which is the main method. ωB97M(2) is a double hybrid.", "CCSD(T)": "On restricted Hartree–Fock orbitals, in x2c-TZVPPall, plus MP2's change on going to x2c-QZVPPall with added diffuse functions. Hf to Hg instead have cc-pwCVTZ-PP and cc-pwCVQZ-PP, with core potentials. The valence is correlated, with any shells just under it, and the rest is frozen. It isn't extrapolated to a complete basis.", "thermal_terms": "An ideal gas at 1 bar, of rigid rotors with PBE0-D3(BJ)'s unscaled harmonic vibrations. The entropy of modes under about 100 cm⁻¹ is damped by Grimme's formula. Only one conformer counts, so entropies and free energies of floppy molecules are rough. All the methods share these terms, and the spin–orbit shift.", "charges_and_bond_orders": "Intrinsic charges and spin populations come from the DFT code's own form of intrinsic atomic orbitals, and bond orders are Wiberg–Mayer indices in similar orbitals.", "spin_orbit_coupling": "Its shift is that of self-consistent two-component PBE0, in a triple-zeta basis with spin–orbit core potentials on heavy atoms. A light degenerate radical has its first-order lowering instead, and a free F, Cl or Br atom has its hydride's shift plus that lowering (an atom's from the DFT code's built-in PBE atom)."}, "check_against_measurements": "This reaction counts as unchecked, as the check had too few cases like it. On 36 measured main-group bond enthalpies (nearly all to H, halogens or alkyls, and none of them to Ga or In), ωB97M-V is off by a mean of 10 kJ/mol (3.1%), and passes the marks that were set beforehand.", "check_of_the_search": "Of 139 random reactions that were searched again, with 2.5 times the effort and other random starts, 0 of 263 species and 2 of 32 saddles came out over 4 kJ/mol lower. The largest fall in a barrier was 41 kJ/mol (13%). The reaction enthalpies moved by a mean of 0.1 kJ/mol (0.04%). That leaves out 1 whose repeat hadn't ended.", "products_less_reactants": {"enthalpy_at_298_K_kJ_per_mol": {"ωB97M-V": 361.9, "PBE0-D3(BJ)": 357.8, "r²SCAN-D4": 364.7, "ωB97M(2)": 356.2, "CCSD(T)": 354.8}, "agreement": "The 5 values agree on its sign. They span 10 kJ/mol, or 3% of ωB97M-V's.", "its_parts_kJ_per_mol": {"ωB97M-V electronic energy": 393.8, "spin–orbit shift": -31.8, "PBE0-D3(BJ) zero-point energy": -1.0, "heating to 298 K": 0.9}, "PBE0-D3(BJ)_entropy_at_298_K_J_per_mol_K": 108, "ωB97M-V_Gibbs_energy_at_1_bar_kJ_per_mol": {"298 K": 330, "500 K": 307, "700 K": 283}, "D3(BJ)_dispersion's_part_of_PBE0's_value_kJ_per_mol": 1.4}, "the_broken_bond_in_PBE0-D3(BJ)": {"ligand": "I", "distances_Å": {"Ba–I": 3.11}, "bond_order": 0.42, "relaxed_force_constant_N_per_m": 85, "ligand's_intrinsic_charge_e": -0.91, "ligand's_Bader_charge_e": -0.77, "electronic_energy_to_part_the_unrelaxed_fragments_kJ_per_mol": 387, "their_relaxation_afterwards_kJ_per_mol": {"the rest": 0, "the ligand": 0}}, "ceilings_on_the_rate": {"method": "A rough ceiling, as no path was searched: the equilibrium constant, times the rate at which the two products would rejoin if every collision of hard spheres 5 Å across did so, and at most kT/h. A barrier to rejoining, a change of spin or the need to line up makes the real rate lower, perhaps by powers of ten. It's the forward rate alone, in the high-pressure limit, so a small molecule at a reactor's pressure can be far slower, and a surface far faster. The rates aren't checked against measurements, and an error of 10 kJ/mol changes one 8-fold at 300 °C. The methods share their entropies, whose error can be tenfold too, and isn't in the spread.", "200 °C": {"log10_of_the_rate_per_s": {"ωB97M-V": -24.6, "PBE0-D3(BJ)": -24.1, "r²SCAN-D4": -24.9, "ωB97M(2)": -23.9, "CCSD(T)": -23.8}, "spread_across_methods_in_powers_of_ten": 1.1, "in_ωB97M-V": {"set_by": "the products' parting", "ΔH_kJ_per_mol": 362, "log10_of_the_prefactor_of_exp(−ΔH/RT)_per_s": 15.4}}, "300 °C": {"log10_of_the_rate_per_s": {"ωB97M-V": -17.6, "PBE0-D3(BJ)": -17.2, "r²SCAN-D4": -17.9, "ωB97M(2)": -17.1, "CCSD(T)": -16.9}, "spread_across_methods_in_powers_of_ten": 0.9, "in_ωB97M-V": {"set_by": "the products' parting", "ΔH_kJ_per_mol": 362, "log10_of_the_prefactor_of_exp(−ΔH/RT)_per_s": 15.4}}, "400 °C": {"log10_of_the_rate_per_s": {"ωB97M-V": -12.7, "PBE0-D3(BJ)": -12.4, "r²SCAN-D4": -12.9, "ωB97M(2)": -12.2, "CCSD(T)": -12.1}, "spread_across_methods_in_powers_of_ten": 0.8, "in_ωB97M-V": {"set_by": "the products' parting", "ΔH_kJ_per_mol": 362, "log10_of_the_prefactor_of_exp(−ΔH/RT)_per_s": 15.4}}}, "species": [{"species": "BaI2", "name": "barium diiodide", "formula": "BaI2", "spin": "singlet", "starts_relaxed": {"by the learned potential": 8, "by DFT, until clearly higher": 3}, "in_PBE0-D3(BJ)": {"bonds_to_the_centre": [{"ligand": "I", "count": 2, "distances_Å": {"Ba–I": 3.11}, "bond_order": 0.42, "relaxed_force_constant_N_per_m": 85, "ligand's_intrinsic_charge_e": -0.91}], "angles_degrees": {"I–Ba–I": [133]}, "centre's_charge_e": {"intrinsic": 1.81, "Bader": 1.54}, "dipole_moment_D": 6.61, "highest_filled_level_eV": -6.83, "orbital_gap_eV": 4.75, "zero_point_energy_kJ_per_mol": 1.9, "entropy_at_298_K_J_per_mol_K": 351, "strongest_harmonic_infrared_bands_[cm⁻¹,km/mol]": [[132, 8], [167, 69]], "atoms_Å": "Ba 0.000 0.000 0.000; I -2.900 -0.415 1.044; I 1.856 -1.679 -1.847"}}, {"species": "BaI", "name": "barium monoiodide", "formula": "BaI", "spin": "doublet", "⟨S²⟩_in_ωB97M-V": 0.75, "starts_relaxed": {"by the learned potential": 8, "by DFT, until clearly higher": 1}, "in_PBE0-D3(BJ)": {"bonds_to_the_centre": [{"ligand": "I", "count": 1, "distances_Å": {"Ba–I": 3.079}, "bond_order": 0.42, "relaxed_force_constant_N_per_m": 90, "ligand's_intrinsic_charge_e": -0.94}], "centre's_charge_e": {"intrinsic": 0.94, "Bader": 0.77}, "centre's_intrinsic_spin_population": 0.95, "dipole_moment_D": 5.6, "highest_filled_level_eV": -3.76, "orbital_gap_eV": 1.84, "zero_point_energy_kJ_per_mol": 0.9, "entropy_at_298_K_J_per_mol_K": 278, "strongest_harmonic_infrared_bands_[cm⁻¹,km/mol]": [[152, 15]], "atoms_Å": "Ba 0.000 0.000 0.000; I 0.440 1.040 2.865"}}, {"species": "I", "name": "iodine atom", "formula": "I", "smiles": "[I]", "spin": "doublet", "⟨S²⟩_in_ωB97M-V": 0.753}], "run_times": ["search over shapes, conformers and spins, with the learned potential OrbMol-v2, 2 runs (2 to 3 atoms): 11 to 12 s each on 4 vCPUs (AMD EPYC).", "PBE0-D3(BJ) relaxations and vibrations, in the DFT code, 3 runs (1 to 3 atoms): 6 to 433 s each on 4 vCPUs (AMD EPYC).", "single points in four functionals, with PBE0's charges and bond orders, in the DFT code, 3 runs (1 to 3 atoms): 7 to 130 s each on 4 vCPUs (AMD EPYC).", "PBE0 single points without and with spin–orbit coupling, in the DFT code, 3 runs (1 to 3 atoms): 4 to 27 s each on 4 vCPUs (AMD EPYC).", "CCSD(T) in a triple-zeta basis, and MP2 in a quadruple-zeta one, in the DFT code (3 atoms): 18 s on 16 vCPUs (AMD EPYC).", "CCSD(T) in a triple-zeta basis, and MP2 in a quadruple-zeta one, in the DFT code (2 atoms): 36 s on 8 vCPUs (AMD EPYC).", "CCSD(T) in a triple-zeta basis, and MP2 in a quadruple-zeta one, in the DFT code (1 atoms): 5 s on 4 vCPUs (AMD EPYC).", "PBE0-D3(BJ) single points of the two unrelaxed fragments, in the DFT code (2 atoms): 16 s on 4 vCPUs (AMD EPYC)."]}